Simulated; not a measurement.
{"formula": "Sr3Ni2Zn9", "space_group": "Immm", "property": "electric field gradients and quadrupole couplings", "method": {"name": "r²SCAN", "program": "our DFT code", "known_error": "In our tests on 74 crystals, 83 quadrupole couplings of various elements lay typically 10% from the measured ones, and within 25% four times in five, though small ones can be far off."}, "notes": ["The gradients are for atoms at rest. Vzz is the tensor's principal value of largest size. A coupling is the size of eQVzz/h, for the isotope's tabulated quadrupole moment Q (Stone, IAEA, INDC(NDS)-0833, 2021). A site's number counts its element's sites in the structure's order.", "The gradient at Ni is less sure than the known error says. In our repeats of gradients over 0.3 × 10²¹ V/m² that passed our other checks, our DFT code's and VASP's sizes differed by over a quarter at 17 of 48 sites of Ni and 12 of 44 of Ir, against 4% of all others."], "caution": "Some of these results are doubtful; see the notes after them.", "structure": {"cell": {"a": 4.273, "b": 10.086, "c": 12.589}, "sites": [["Sr", "2a", 0, 0, 0], ["Sr", "4i", 0, 0, 0.3024], ["Ni", "4h", 0, 0.199, 0.5], ["Zn", "2d", 0.5, 0, 0.5], ["Zn", "8l", 0, 0.2885, 0.1076], ["Zn", "8l", 0, 0.3203, 0.3289]], "relaxed_in": "r²SCAN", "starting_structure": "a calculated one from the Alexandria database"}, "values": {"sites": {"Sr1": {"Vzz_1e21_V_per_m2": -5.3, "asymmetry": 0.46, "isotope": "87Sr", "quadrupole_coupling_size_MHz": 39.1, "highest_NQR_line_MHz": 6.4}, "Sr2": {"Vzz_1e21_V_per_m2": -2.36, "asymmetry": 0.97, "isotope": "87Sr", "quadrupole_coupling_size_MHz": 17.4, "highest_NQR_line_MHz": 2.66}, "Ni": {"Vzz_1e21_V_per_m2": 2.67, "asymmetry": 0.55, "isotope": "61Ni", "quadrupole_coupling_size_MHz": 10.4, "highest_NQR_line_MHz": 5.48}, "Zn1": {"Vzz_1e21_V_per_m2": 2.07, "asymmetry": 0.77, "Vzz_axis": "along a", "isotope": "67Zn", "quadrupole_coupling_size_MHz": 6.11, "highest_NQR_line_MHz": 1.68}, "Zn2": {"Vzz_1e21_V_per_m2": 5.82, "asymmetry": 0.92, "Vzz_axis": "at 60° to its shortest bond (to Zn)", "isotope": "67Zn", "quadrupole_coupling_size_MHz": 17.2, "highest_NQR_line_MHz": 4.6}, "Zn3": {"Vzz_1e21_V_per_m2": 4.12, "asymmetry": 0.78, "Vzz_axis": "at 86° to its shortest bond (to Ni)", "isotope": "67Zn", "quadrupole_coupling_size_MHz": 12.2, "highest_NQR_line_MHz": 3.34}}}, "ground_state": {"method": "r²SCAN", "program": "our DFT code", "energy_above_hull_meV_per_atom": 69, "magnetic_order": "none"}, "notes_on_the_results": {"notes": ["At Sr1, Sr2 and Ni, a coarser mesh of k-points may change the gradient by up to a quarter, or by 0.04 × 10²¹ V/m² where it is small.", "Where the asymmetry is near 1, Vzz's sign and axis say little."]}, "run_times": {"this_property": ["Our DFT code, r²SCAN single point with electric field gradients, 2 runs (14 atoms): 9 s (324 k-points) and 29 s (675 k-points) on 16 vCPUs (AMD EPYC)."]}}